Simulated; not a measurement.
{"formula": "Sr2MnRuO6", "space_group": "I4/m", "property": "magnetic ground state among collinear orders", "method": {"name": "r²SCAN+U (U = 1.7 eV on Mn)", "program": "dft", "known_error": "On oxides and halides with a U in our tests, it told rightly whether a magnet has a net moment or is an antiferromagnet in 158 of 184, missed measured ordered moments by 0.3 μB on average, and gave an order to 10 of 11 that really have none. Its competing phases and elements may have used any of our builds. Put on one zero, their energies agreed within 0.13 meV per atom in nine of ten, but about one magnetic run in fifty ended in another state."}, "notes": ["The moments are spins alone, and a site's is that within a sphere whose radius is about 0.4 of its atom's shortest bond. That holds only a third to three quarters of a 4d or 5d ion's spin.", "A label such as O1 counts that element's sites, in the structure's order."], "caution": "Some of these results are doubtful; see the notes after them.", "values": {"magnetic_order": "antiferromagnetic", "kind_of_order_is_decided_in_this_method": true, "net_moment_μB_per_formula_unit": 0.0, "site_moments_μB": {"Mn": [3.24, -3.24], "Ru": [1.52, -1.52], "O1": [0.15, -0.15], "O2": [0.11, -0.11]}, "list_of_orders": [{"order": "the ground state's order (spins opposed in all of the Mn–Ru pairs at 3.82 Å and none at 4.15 Å)", "energy_meV_per_magnetic_atom": -102}, {"order": "Mn opposed to Ru (spins opposed in all of the Mn–Ru pairs at 3.82 Å and all at 4.15 Å)", "energy_meV_per_magnetic_atom": -77}, {"order": "spins opposed in half of the Mn–Ru pairs at 3.82 Å and none at 4.15 Å", "energy_meV_per_magnetic_atom": -69}, {"order": "spins opposed in half of the Mn–Ru pairs at 3.82 Å and all at 4.15 Å", "energy_meV_per_magnetic_atom": -60}, {"order": "parallel spins", "energy_meV_per_magnetic_atom": 0}]}, "structure": {"cell": {"a": 5.384, "c": 8.285}, "sites": [["Sr", "4d", 0, 0.5, 0.25], ["Mn", "2a", 0, 0, 0], ["Ru", "2b", 0, 0, 0.5], ["O", "4e", 0, 0, 0.2638], ["O", "8h", 0.2041, 0.2909, 0]], "relaxed_in": "r²SCAN+U (U = 1.7 eV on Mn)", "starting_structure": "a calculated one from the Materials Project"}, "ground_state": {"method": "r²SCAN+U", "program": "dft", "energy_above_hull_meV_per_atom": 0}, "notes_on_the_results": {"notes": ["By their coarse meshes of k-points, the list's energies can be several meV off.", "Spins are opposed in all of the Mn–Ru pairs at 3.81 Å and in none at 4.14 Å. The spins form alternating (100) layers, 2.7 Å apart. The pairs that O bridges at over 140° are Mn–O–Ru at 3.81 Å (160°), all opposed; and Mn–O–Ru at 4.14 Å (180°), all parallel.", "This is the lowest state found from seven collinear starts. The list's distances and energies, per Mn or Ru atom, are from rougher runs with fewer k-points, on the structure relaxed from parallel spins. With the two compared states relaxed and with the full k-points, this state lies 108 meV per Mn or Ru atom below parallel spins. The list leaves out further states, from −55 up.", "The Mn ions lie on a symmetry axis and, by a rough count from the net moment, may have their d level partly filled, and no run started from a Jahn–Teller distortion that alternates from ion to ion. So r²SCAN+U could have missed a gap that needs such a distortion, or an order of the orbitals or charges.", "The electrons with a U may settle in several states, and this is the lowest that a search found in this cell.", "The crystal comes out as a metal with its U, which suits insulators: a U favours moments, and an order of charges or orbitals that would open a gap can be missed.", "The ground state leaves out spin–orbit coupling, which is strong on Ru, and can change or remove the moments, and with them the order and any gap."]}}